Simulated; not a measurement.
{"formula": "Li3CoMn2O6", "space_group": "C2", "property": "altermagnetism and spin splitting", "method": {"name": "r²SCAN+U (U = 2.3 eV on Co and 1.7 eV on Mn)", "program": "dft", "known_error": "Its classing of a given order agreed with a second analysis for all 137 antiferromagnets in our tests, so it is as sure as the calculated order and structure."}, "notes": ["These values belong to the calculated collinear order, which may well not be the real one, and another order would have others.", "The remaining notes are on the crystal's structure and ground state.", "In our tests on oxides, the gap in r²SCAN with a U missed measured ones by 0.5 eV on average, and was about as often too wide as too narrow.", "r²SCAN+U can choose the wrong magnetic order, or give one to a crystal that really has none."], "values": {"is_altermagnet": false, "largest_spin_moment_within_a_sphere_μB": 3.34}, "structure": {"cell": {"a": 5.184, "b": 8.634, "c": 5.141, "beta": 111.93}, "sites": [["Li", "2a", 0, 0, 0], ["Li", "2a", 0, 0.3307, 0], ["Li", "2a", 0, 0.6684, 0], ["Co", "2b", 0, 0.4992, 0.5], ["Mn", "2b", 0, 0.1708, 0.5], ["Mn", "2b", 0, 0.8381, 0.5], ["O", "4c", 0.2213, 0.005, 0.7291], ["O", "4c", 0.2327, 0.3215, 0.7418], ["O", "4c", 0.2407, 0.1767, 0.2881]], "relaxed_in": "r²SCAN+U (U = 2.3 eV on Co and 1.7 eV on Mn)", "starting_structure": "a calculated one from the Materials Project"}, "ground_state": {"method": "r²SCAN+U", "program": "dft", "energy_above_hull_meV_per_atom": 26, "magnetic_order": "antiferromagnetic"}, "notes_on_the_results": {"notes": ["In the calculated order, spins are parallel out to 2.84 Å, and opposed in all of the Mn1–Mn2 pairs at 2.87 Å and in all of the Co–Mn2 pairs at 2.93 Å. An element's sites are numbered as they come in the structure. The real crystal's pattern can be another.", "It isn't an altermagnet, since a translation takes one spin's atoms to the other's, which makes the two spins' bands the same at every k-point. None of the orders that were searched is one."]}}